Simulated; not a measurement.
{"formula": "Fr2AgBi", "space_group": "Cmcm", "property": "refractive index and optical absorption", "method": {"name": "r²SCAN with spin–orbit coupling, by independent particles, with the shift that would give HSE06's gap without the coupling, and without excitons, local fields or phonons", "program": "dft", "known_error": "In our tests it missed 15 measured gaps of compounds of Tl, Pb or Bi by 0.4 eV on average, mostly too low, and eight refractive indices were 4% too high."}, "notes": ["Each transition is smeared by 0.1 eV, which limits how well an onset is placed.", "The remaining notes are on the crystal's structure and ground state.", "Nearly all the compounds of Fr from which the hull is built are copies of like elements' compounds, so a missing competing phase is likelier than usual.", "With spin–orbit coupling a gap in r²SCAN+rVV10 is usually too narrow, so it needn't be nearer the real one than the gap without."], "caution": "The crystal's structure or ground state is in some doubt; see the notes after the results.", "values": {"refractive_index_at_long_wavelengths": 2.92, "electronic_permittivity": 8.5, "refractive_index_at_589_nm": 3.51, "refractive_index_at_589_nm_by_polarisation": {"along a": 2.81, "along b": 4.12, "along c": 3.48}, "birefringence_at_long_wavelengths": 0.386, "birefringence_at_589_nm": 1.317, "abbe_number": null, "onset_of_direct_absorption_at_1_per_μm_eV": 1.24, "onset_above_band_gap_eV": 0.46, "onset_of_direct_absorption_at_10_per_μm_eV": 1.68, "direct_absorption_at_589_nm_per_μm": 27, "efficiency_of_an_ideal_solar_cell_0.5_μm_thick_by_direct_absorption_percent": 18.0}, "structure": {"cell": {"a": 11.961, "b": 8.454, "c": 7.02}, "sites": [["Fr", "8g", 0.1691, 0.3356, 0.25], ["Ag", "4a", 0, 0, 0], ["Bi", "4c", 0, 0.7474, 0.25]], "relaxed_in": "r²SCAN+rVV10", "starting_structure": "a guess, made by putting other elements into another crystal's structure, with its cell estimated from like compounds, by learned potentials and a fit to DFT's volumes"}, "ground_state": {"method": "r²SCAN+rVV10", "program": "dft", "energy_above_hull_meV_per_atom": 0, "magnetic_order": "none"}, "notes_on_the_results": {"notes": ["Every transition is moved up by 0.13 eV, which without the coupling would make the least direct gap 0.96 eV, as in HSE06. The coupling widens r²SCAN's least direct gap by 0.03 eV, to 0.86 eV, which the shift makes 0.98 eV. It narrows r²SCAN's band gap by 0.18 eV, and the same change turns the 0.96 eV in HSE06 into 0.78 eV.", "The polarisations' onsets lie close together: their spread, from where one reaches 1 per μm to where all do, is 0.01 eV.", "Up to 8 eV, the mean ε₂, smoothed by 0.1 eV, has peaks of 11 at 2.4 eV and 7.4 at 4.0 eV.", "Light of 589 nm lies above the direct gap, so the index there is the real part of a complex one, which we haven't tested and which can change fast with the wavelength. The mean index doesn't rise from 656 nm to 486, where it is 3.72 and 2.77, so it has no Abbe number.", "Sunlight (AM1.5G) offers 55.9 mA/cm² above the band gap of 0.78 eV, of which a film 500 nm thick on a mirror, with no reflection at its front, absorbs 40.1 by direct transitions. With only the radiative loss of a perfect absorber with that gap, a film's efficiency would be 18.0%.", "Without the coupling, by the same functional and shift, absorption would reach 1 per μm at 1.58 eV, which is 0.62 eV above its band gap of 0.96 eV; the spread between polarisations would be 0.13 eV; at 589 nm the absorption would be 28 per μm and the index 3.80; a film's efficiency would be 16.4%.", "The remaining notes are on the crystal's structure and ground state.", "At its size, the gap in r²SCAN+rVV10 is typically 20 to 40% too narrow, by our tests, and can be under half the real one."]}, "run_times": {"this_property": ["r²SCAN single point, 2 runs (8 atoms): 17 s (36 k-points) and 41 s (128 k-points) on 4 vCPUs (Intel Xeon).", "r²SCAN single point with band energies (8 atoms, 72 k-points, bands at 84 k-points): 8 s on 16 vCPUs (AMD EPYC).", "r²SCAN single point with band energies (8 atoms, 72 k-points, bands at 14 k-points): 26 s on 4 vCPUs (Intel Xeon).", "HSE06 single point with band energies (8 atoms, 60 k-points, bands at 5 k-points): 59 s on 32 vCPUs (Intel Xeon).", "r²SCAN+SOC single point with band energies (8 atoms, 48 k-points, with a search for the band edges over many further k-points): 7.6 min on 16 vCPUs (Intel Xeon).", "r²SCAN+SOC ground state and band symmetries (8 atoms, 4×4×4 k-mesh): 44 s on 16 vCPUs (AMD EPYC).", "r²SCAN+SOC single point with independent-particle optics (8 atoms, 216 k-points, 1,728-point k-mesh for the optics, 118 empty bands): 70 min on 32 vCPUs (Intel Xeon).", "r²SCAN single point with independent-particle optics (8 atoms, 216 k-points, 1,728-point k-mesh for the optics, 59 empty bands): 5.3 min on 16 vCPUs (Intel Xeon).", "r²SCAN single point with independent-particle optics (8 atoms, 105 k-points, 59 empty bands, k·p interpolation between the k-points): 11 min on 4 vCPUs (Intel Xeon).", "Together these used 42 vCPU-hours."]}}